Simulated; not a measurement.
{"series": "Capture at the (+5/+4) level of As on an anion's site, in several hosts", "what_changes": "the host", "about": "These values are gathered from the members' own records, and the series may have further members that aren't given here. A pair of members is compared in the methods that have both. The methods disagree on it if two put it in opposite orders, each by more than any stated margin, and it's otherwise too close to tell if one is within that margin. Signs are counted likewise. A percentage is null where the mean size is within the margin. Agreement between methods doesn't show that they're right.", "quantities": [{"quantity": "the level above the valence band, in eV", "methods_and_checks": ["DFT, in supercells of 120 to 224 sites, with the screened hybrid HSE06, r²SCAN with 1/ε∞ of exact exchange (DD-r²SCAN), the middle-range hybrid HISS and plain r²SCAN. Each has its own band edges and its own curves, along the line between the two charges' minima. A small v is a vacancy. HSE06's levels passed their lab check, missing 55 measured ones, mostly in Si, Ge and GaN, by 0.13 eV on average (10% of the gap), while HISS's and r²SCAN's failed it. HSE06's differences within a host missed by 0.14 eV, nearly their own mean size, its only three in oxides were about 0.4 eV too shallow, and no gate oxide or silicon nitride was checked."], "members": [{"member": "As_O in β-Ga₂O₃", "note": "It lies on site 2 of O's 3 kinds (4 Ga at a mean 2.01 Å in the crystal). +4 is never the stable charge. Its own record has further notes. In As_O(+5), As has left its site. In As_O(+4), As has left its site.", "HSE06": 2.43, "DD-r²SCAN": 3.08, "HISS": 3.08, "r²SCAN": 1.48}, {"member": "As_O in α-Al₂O₃", "note": "Its own record has further notes. In As_O(+5), As has left its site. In As_O(+4), As has left its site.", "HSE06": 2.2, "DD-r²SCAN": 3.05, "HISS": 2.72, "r²SCAN": 1.39}], "agreement": {"margin": 0.03, "all methods": {"on_each_member's_sign": {"agree": 2, "disagree": 0}, "on_each_pair's_order": {"agree": 0, "disagree": 0, "too_close_to_tell": 1}}, "DD-r²SCAN against HSE06": {"on_each_member's_sign": {"agree": 2, "disagree": 0}, "on_each_pair's_order": {"agree": 0, "disagree": 0, "too_close_to_tell": 1}, "mean_difference": 0.75, "mean_absolute_difference_as_percent_of_the_mean_size": 32.4, "mean_absolute_difference_in_changes_between_members_as_percent_of_their_mean_size": 87.0}, "HISS against HSE06": {"on_each_member's_sign": {"agree": 2, "disagree": 0}, "on_each_pair's_order": {"agree": 1, "disagree": 0}, "mean_difference": 0.585, "mean_absolute_difference_as_percent_of_the_mean_size": 25.3, "mean_absolute_difference_in_changes_between_members_as_percent_of_their_mean_size": 56.5}, "r²SCAN against HSE06": {"on_each_member's_sign": {"agree": 2, "disagree": 0}, "on_each_pair's_order": {"agree": 1, "disagree": 0}, "mean_difference": -0.88, "mean_absolute_difference_as_percent_of_the_mean_size": 38.0, "mean_absolute_difference_in_changes_between_members_as_percent_of_their_mean_size": 60.9}}}, {"quantity": "the mean of the two charges' relaxation energies, in eV", "methods_and_checks": ["DFT, in supercells of 120 to 224 sites, with the screened hybrid HSE06, r²SCAN with 1/ε∞ of exact exchange (DD-r²SCAN), the middle-range hybrid HISS and plain r²SCAN. Each has its own band edges and its own curves, along the line between the two charges' minima. A small v is a vacancy. These missed their lab check: 20 in HSE06, mostly in GaN, were too large by 0.17 eV on average (53% of their mean), as an offset and not a factor, though changes within a host were good to 28%."], "members": [{"member": "As_O in β-Ga₂O₃", "note": "It lies on site 2 of O's 3 kinds (4 Ga at a mean 2.01 Å in the crystal). +4 is never the stable charge. Its own record has further notes. In As_O(+5), As has left its site. In As_O(+4), As has left its site. HSE06's, DD-r²SCAN's, HISS's and r²SCAN's rest on an extended curve.", "HSE06": 1.84, "DD-r²SCAN": 1.99, "HISS": 2.09, "r²SCAN": 1.67}, {"member": "As_O in α-Al₂O₃", "note": "Its own record has further notes. In As_O(+5), As has left its site. In As_O(+4), As has left its site.", "HSE06": 1.27, "DD-r²SCAN": 1.32, "HISS": 1.34, "r²SCAN": 1.22}], "agreement": {"margin": 0.03, "all methods": {"on_each_member's_sign": {"agree": 2, "disagree": 0}, "on_each_pair's_order": {"agree": 1, "disagree": 0}}, "DD-r²SCAN against HSE06": {"on_each_member's_sign": {"agree": 2, "disagree": 0}, "on_each_pair's_order": {"agree": 1, "disagree": 0}, "mean_difference": 0.1, "mean_absolute_difference_as_percent_of_the_mean_size": 6.4, "mean_absolute_difference_in_changes_between_members_as_percent_of_their_mean_size": 17.5}, "HISS against HSE06": {"on_each_member's_sign": {"agree": 2, "disagree": 0}, "on_each_pair's_order": {"agree": 1, "disagree": 0}, "mean_difference": 0.16, "mean_absolute_difference_as_percent_of_the_mean_size": 10.3, "mean_absolute_difference_in_changes_between_members_as_percent_of_their_mean_size": 31.6}, "r²SCAN against HSE06": {"on_each_member's_sign": {"agree": 2, "disagree": 0}, "on_each_pair's_order": {"agree": 1, "disagree": 0}, "mean_difference": -0.11, "mean_absolute_difference_as_percent_of_the_mean_size": 7.1, "mean_absolute_difference_in_changes_between_members_as_percent_of_their_mean_size": 21.1}}}, {"quantity": "the classical barrier to capturing a hole, in eV, where the level is in the gap and the curves give one under 2.5", "methods_and_checks": ["DFT, in supercells of 120 to 224 sites, with the screened hybrid HSE06, r²SCAN with 1/ε∞ of exact exchange (DD-r²SCAN), the middle-range hybrid HISS and plain r²SCAN. Each has its own band edges and its own curves, along the line between the two charges' minima. A small v is a vacancy. These missed their lab check: half of 16 in HSE06 were 0.12 to 2.3 eV where the measured activation energy is under 0.09, so a high one doesn't show that the real capture is slow."], "members": [{"member": "As_O in β-Ga₂O₃", "note": "It lies on site 2 of O's 3 kinds (4 Ga at a mean 2.01 Å in the crystal). +4 is never the stable charge. Its own record has further notes. In As_O(+5), As has left its site. In As_O(+4), As has left its site.", "HSE06": 0.04, "r²SCAN": 0.02}, {"member": "As_O in α-Al₂O₃", "note": "Its own record has further notes. In As_O(+5), As has left its site. In As_O(+4), As has left its site.", "r²SCAN": 0.01}]}]}